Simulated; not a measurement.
{"formula": "Sr6Ga5N", "space_group": "R-3c", "property": "surface energy and work function", "of": {"face": "(0 0 0 1)", "termination": "half a plane of Ga, with 3 Sr at 1.90 Å beneath it as cut"}, "method": {"name": "r²SCAN on a slab", "program": "dft", "known_error": "In our r²SCAN tests, work functions were 0.2 eV too low on average and up to 0.7 (37 faces of 16 crystals), and five elements' mean surface energies within 21% of measurement; compounds' are untested."}, "notes": ["The surface stress is rough: in our test on one face of a metal, it went from 0.8 to 1.9 N/m with the mesh and the thickness.", "The cut leaves half of one plane on each side, and a face that ends in a whole plane can have very different values.", "The cut breaks 18.2 Sr–Ga (3.28 to 3.48 Å) and 6.1 Ga–Ga (2.70 Å) bonds per nm², for the two new faces together.", "The slab is bare and stoichiometric. A learned potential (PET-OMat) chose its cut and starting positions, from which r²SCAN relaxed it. A reconstruction may have been missed, and no other thickness was tried."], "values": {"surface_energy_J_per_m2": 0.94, "work_function_eV": 3.92, "tensile_surface_stress_averaged_over_directions_N_per_m": -0.2, "outer_atoms_move_out_from_slab_middle_A": {"Ga": {"least": -0.41, "greatest": 0.12}}}, "structure": {"cell": {"a": 7.552, "c": 40.238}, "sites": [["Sr", "36f", 0.0127, 0.4454, 0.2027], ["Ga", "12c", 0, 0, 0.1953], ["Ga", "18e", 0.7931, 0, 0.25], ["N", "6b", 0, 0, 0]], "relaxed_in": "r²SCAN", "starting_structure": "a calculated one from the Materials Project", "slab": {"atoms": 48, "thickness_A": 13.4, "surface_cell": {"a": 7.55, "b": 13.08, "gamma": 90.0}}}, "ground_state": {"method": "r²SCAN", "program": "dft", "energy_above_hull_meV_per_atom": 0, "magnetic_order": "none"}, "notes_on_the_results": {"notes": ["Another cut of this face gives 1.03 J/m², as the mean of its two sides.", "Another cut of this face gives 0.87 J/m², as the mean of its two sides."]}, "run_times": {"this_property": ["The learned potential PET-OMat, first guess at the structure, which DFT may not use (24 atoms): 6 s on 4 vCPUs (AMD EPYC).", "The learned potential PET-OMat, screening and relaxations of candidate slabs, 3 runs (at most 112 atoms): from 72 s (1 face) to 7.3 min (14 faces) on 16 vCPUs (AMD EPYC), summing to 10 min.", "r²SCAN relaxation in a fixed cell, 6 runs (cell with vacuum): from 21 s (24 atoms, 25 k-points, 6 steps) to 3.8 min (48 atoms, 15 k-points, 11 steps) on 16 vCPUs (AMD EPYC), summing to 12 min.", "r²SCAN single point, 10 runs: from 20 s (24 atoms, 64 k-points, cell with vacuum) to 2.9 min (48 atoms, 200 k-points) on 16 vCPUs (AMD EPYC), summing to 18 min.", "Together these used 11 vCPU-hours.", "These runs were for 6 cuts of its faces together."]}}